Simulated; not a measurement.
{"material": "anatase TiO₂ with 3 Sn for Ti in 8 formula units, with its cations in a quasi-random order, stress-free", "wanted": "its permittivity, soft modes and gap, as a capacitor's dielectric", "series": ["anatase TiO₂ with 3 M for Ti in 8 formula units, with its cations in a quasi-random order, stress-free: M changes", "anatase TiO₂ with n times 1 Sn for Ti, with its cations in a quasi-random order, stress-free: the share changes"], "method": "Plane-wave PAW DFT in VASP 6.6.1 (a patched build, r10), at 0 K and without spin, in a neutral periodic cell, Ti₅Sn₃O₁₆. It has a cutoff of 600 eV, mostly the GW potentials, a correction for Pulay stress, and 8 k-points, moved a quarter of a step off Γ. Its cations' order is the one in that cell whose pair correlations are nearest to a random alloy's. The learned potential PET-MAD searched for distortions from 34 shaken starts, and PBEsol relaxed its lowest minimum. Each functional relaxed the atoms and the lattice itself, and went on downhill wherever a vibration at Γ was unstable, alone or with a strain, whose stiffness was taken from the learned potential. So only distortions with this cell's period were tried. Force constants are by central differences: along all 69 directions in PBEsol, and along the soft and polar ones (14 in r²SCAN+rVV10 and 14 in the LDA) in the others, with PBEsol's between the rest. Optical permittivities and Born charges are by perturbation theory, which VASP doesn't have for meta-GGAs. So each permittivity that is labelled r²SCAN+rVV10 has that functional's structure and forces, but PBEsol's optical part and Born charges on that structure. For fields of 1 MV/cm, the atoms are relaxed at fixed strain under the field's forces on their zero-field Born charges, with the symmetry that the field leaves. Gaps are on a finer mesh through Γ. A hybrid's is for the r²SCAN+rVV10 structure, as PBEsol's gap there plus the hybrid's change from it on a coarse mesh. The dielectric-dependent hybrid is PBE0 with its share of exact exchange set to 1 over PBEsol's mean optical permittivity there.", "definitions": "Permittivities are relative and at fixed strain, for one domain with classical ions at 0 K, and have no part from moving walls, hopping defects or carriers. a, b and c are the conventional axes of the ideal anatase structure, as this cell deforms them. Where it shears them, values along a, b and c are along the three perpendicular directions that lie nearest to them. A mean is a third of the trace. A numerical range is for every force constant being 0.1 eV/Å² stiffer or softer, and a permittivity is given as over a value where a direction that carries a dipole is too flat to resolve. The permittivity between two fields is the change in electric displacement over the change in field, each applied to the relaxed cell. An axis's soft mode is the lowest transverse vibration that gives at least a tenth of the ions' permittivity along it, or else the one that gives most. Where several give about a tenth, a slight change in the forces can change which that is. A negative frequency is an imaginary one. A polar distortion is one that allows a polarisation which the ions on their ideal sites wouldn't, and may be only a dopant's off-centring. Shifts are from the nearest ideal sites, less the anions' mean shift. Their polarisation has no part from the electrons, and includes that of the atoms that move around a dopant or vacancy, which isn't ferroelectricity. Space groups hold within 0.012 Å, and coordinations are Hoppe's effective ones. A cell's framework is the bonds of the cations on Ti's sites, up to 1.3 times each one's mean length. The cell counts as its phase while it keeps most of the ideal framework's bonds, gains few others, and keeps roughly its shape, so it may be tilted, distorted, or rebuilt around a dopant.", "known_errors": ["Against measurements, where the first method is judged by marks that were set beforehand. In these checks alone, a cell with any polar distortion counts as having a 1/ε of 0, since none of the measured crystals is ferroelectric.", "1/ε of rutile, anatase, SnO₂ and GeO₂ at room temperature, in r²SCAN+rVV10, PBEsol and the LDA: 7 values are off by a mean 27%, 31% and 21%, or with signs −23%, −31% and −19% (mark 20%). That misses.", "1/ε of rutile, titanates and BaZrO₃ under 50 K, in r²SCAN+rVV10, PBEsol and the LDA: 6 values are off by a mean 32%, 49% and 31%, or with signs −27%, −49% and −2.7% (mark 20%). That misses.", "1/ε between undoped oxides or their axes, in r²SCAN+rVV10, PBEsol and the LDA: 20 changes are off by 23%, 24% and 26% of their mean size (mark 50%); the sign is right in 20, 20 and 20 of 20 (mark 80%). That passes. Scored again afterwards, with each polar cell's own permittivity: 20 changes are off by 24%, 26% and 26% of their mean size; the sign is right in 20, 19 and 20 of 20.", "1/ε with doping or alloying, in rutile, perovskites and MgO, where Al in rutile has only a sign, in r²SCAN+rVV10, PBEsol and the LDA: 7 changes are off by 132%, 122% and 136% of their mean size (mark 50%); the sign is right in 8, 5 and 7 of 10 (mark 80%). That misses. Scored again afterwards, with each polar cell's own permittivity: 7 changes are off by 62%, 72% and 63% of their mean size; the sign is right in 8, 6 and 7 of 10.", "SrTiO₃'s permittivity between ±1 MV/cm at room temperature, from a fit that is probably extrapolated, and which of two directions in rutile a field lowers more, in r²SCAN+rVV10, PBEsol and the LDA: 1 value is off by 39%, 54% and 17%, or with signs 39%, 54% and 17% (mark 30%); the sign is right in 1, 1 and 1 of 1 (mark 100%). That misses.", "Undoped oxides' soft modes at room temperature, in r²SCAN+rVV10, PBEsol and the LDA: 11 values are off by a mean 17%, 27% and 15%, or with signs −14%, −27% and −9% (mark 15%). That misses.", "Undoped oxides' lattice constants at room temperature, in r²SCAN+rVV10, PBEsol and the LDA: 12 values are off by a mean 0.2%, 0.3% and 1.2%, or with signs −0.2%, −0.3% and −1.2% (mark 0.5%). That passes.", "Undoped oxides' optical permittivity, which for the first method is PBEsol's on its structure, in r²SCAN+rVV10, PBEsol and the LDA: 7 values are off by a mean 15%, 16% and 15%, or with signs 15%, 16% and 15% (mark 10%). That misses.", "Undoped oxides' gaps, mostly optical ones, in HSE06, the dielectric-dependent hybrid, r²SCAN+rVV10, PBEsol and the LDA: 18 values are off by a mean 8%, 6%, 29%, 42% and 40%, or with signs −2.6%, 3.0%, −29%, −42% and −40% (mark 10%); 11 changes are off by 38%, 20%, 38%, 48% and 43% of their mean size (mark 50%); the sign is right in 10, 11, 10, 9 and 10 of 11 (mark 80%). That passes.", "A ferroelectric cell's permittivity is that of one frozen domain. So a dopant or strain that makes it more polar can lower it here, and yet raise it at room temperature, by bringing the Curie point nearer. No such permittivity has a check against measurements.", "A finer k-mesh moved a soft mode's force constant by up to 0.1 eV/Å² in rutile, anatase and SrTiO₃, which is about 3% of a permittivity of 100, and 30% of one of 1,000. Equivalent axes can differ by as much. Four cases were repeated whole on finer meshes, which moved their gaps by under 1%.", "In the first 63 repeats in Quantum ESPRESSO, with other potentials, PBEsol's 1/ε differed by a median 3%. Soft crystals differed more: KTaO₃'s permittivity was about 330 here and 2,500 there, and BaO's 109 and 75.", "A doped cell is one arrangement, and not an average over them. So the arrangement, and the cell's shape, can decide the sign of a change, and of a trend with the share.", "The learned potential slightly favours polar forms. Of the first 135 cells that were searched again from another seed, two ended lower, by 1 and 4 meV per formula unit. "], "static_permittivity_along_a_b_c": {"r²SCAN+rVV10": [43.1, 43.1, 18.1], "PBEsol": [50.7, 50.7, 18.3], "LDA": [35.8, 35.8, 17.1]}, "mean_static_permittivity": {"r²SCAN+rVV10": 34.8, "PBEsol": 39.9, "LDA": 29.6}, "principal_static_permittivities": {"r²SCAN+rVV10": [17.8, 38.5, 48.0], "PBEsol": [18.0, 43.9, 57.8], "LDA": [16.8, 32.8, 39.1]}, "optical_permittivity_along_a_b_c": {"PBEsol on the r²SCAN+rVV10 structure": [5.49, 5.49, 5.34], "PBEsol": [5.48, 5.48, 5.35], "LDA": [5.46, 5.46, 5.32]}, "along b (the most polarisable axis in PBEsol)": {"static_permittivity's_numerical_range": {"r²SCAN+rVV10": [41.5, 45.3], "PBEsol": [48.1, 54.4], "LDA": [34.7, 37.3]}, "permittivity_between_fields_of_±1_MV_per_cm": {"r²SCAN+rVV10": 40.8, "PBEsol": 46.0, "LDA": 35.0}, "polarisation_gained_in_each_field_uC_per_cm2": {"r²SCAN+rVV10": [3.56, 3.49], "PBEsol": [4.05, 3.91], "LDA": [3.02, 2.99]}, "energy_stored_in_each_field_J_per_cm3": {"r²SCAN+rVV10": [1.73, 1.69], "PBEsol": [1.91, 1.85], "LDA": [1.48, 1.48]}}, "soft_mode_along_a_b_c_per_cm": {"r²SCAN+rVV10": [115, 115, 302], "PBEsol": [50, 50, 291], "LDA": [123, 123, 308]}, "its_share_of_the_ions'_permittivity": {"r²SCAN+rVV10": [0.22, 0.22, 0.3], "PBEsol": [0.1, 0.1, 0.28], "LDA": [0.19, 0.19, 0.28]}, "the_cell's_lowest_and_highest_optical_vibration_per_cm": {"PBEsol": [50, 786]}, "gap_eV": {"r²SCAN+rVV10": 2.78, "PBEsol": 2.4, "LDA": 2.4, "HSE06": 3.98, "dielectric-dependent hybrid": 4.1}, "dielectric-dependent_hybrid's_share_of_exact_exchange": 0.184, "space_group": {"r²SCAN+rVV10": "P2, barely polar", "PBEsol": "P2, barely polar", "LDA": "P2, barely polar"}, "a_b_c_A": {"r²SCAN+rVV10": [3.839, 3.839, 9.948], "PBEsol": [3.838, 3.838, 10.024], "LDA": [3.806, 3.806, 9.95]}, "angles_deg": {"r²SCAN+rVV10": [90.0, 90.0, 90.0], "PBEsol": [90.0, 90.0, 90.0], "LDA": [90.0, 90.0, 90.0]}, "volume_per_formula_unit_A3": {"r²SCAN+rVV10": 36.65, "PBEsol": 36.91, "LDA": 36.03}, "mean_polar_shift_of_Ti_along_a_b_c_A": {"r²SCAN+rVV10": [0.002, -0.002, 0.0], "PBEsol": [0.002, -0.002, 0.0], "LDA": [0.002, -0.002, 0.0]}, "polarisation_of_the_ions'_shifts_by_formal_charges_uC_per_cm2": {"r²SCAN+rVV10": 0.2, "PBEsol": 0.2, "LDA": 0.1}, "what_explains_them_in_r²SCAN+rVV10": {"by_element": {"Sn": {"mean_bond_A": 2.043, "shortest_bond_A": 2.03, "coordination": 6.0, "largest_shift_A": 0.04, "mean_PBEsol_born_charge_along_a_b_c_e": [4.78, 4.78, 4.44]}, "Ti": {"mean_bond_A": 1.955, "shortest_bond_A": 1.893, "coordination": 5.9, "largest_shift_A": 0.07, "mean_PBEsol_born_charge_along_a_b_c_e": [5.76, 5.76, 5.2]}, "O": {"largest_shift_A": 0.11, "mean_PBEsol_born_charge_along_a_b_c_e": [-2.7, -2.7, -2.46]}}, "framework's_bonds": {"ideal": 48, "lost": 0, "new": 0}, "valence_edge": {"over_the_mean_potential_at_the_oxygen_cores_eV": 122.29, "elements'_shares": {"O": 0.96}}, "conduction_edge": {"over_the_mean_potential_at_the_oxygen_cores_eV": 125.07, "elements'_shares": {"Ti": 0.98}}}, "changes": {"from": "anatase TiO₂, stress-free", "1000 over the mean static permittivity": {"r²SCAN+rVV10": 7.7, "PBEsol": 5.8, "LDA": 11.4, "methods_agree_on_the_sign": "yes"}, "the permittivity between fields of ±1 MV/cm along the most polarisable axis": {"r²SCAN+rVV10": -16.5, "PBEsol": -16.6, "LDA": -18.1, "methods_agree_on_the_sign": "yes"}, "the gap, in eV": {"r²SCAN+rVV10": 0.23, "PBEsol": 0.26, "LDA": 0.29, "HSE06": 0.29, "dielectric-dependent hybrid": 0.6, "methods_agree_on_the_sign": "yes"}}, "r²SCAN+rVV10_structure": {"cell_A": [[3.838, 3.838, -0.001], [3.84, -3.84, 0.0], [0.002, 0.002, -9.948]], "fractional_positions": {"Sn": "0.0000 0.4987 0.5000; 0.2503 0.7499 0.7535; 0.7497 0.7499 0.2465", "Ti": "0.5000 0.0107 0.5000; 0.2545 0.2451 0.2442; 0.0000 0.0061 0.0000; 0.7455 0.2451 0.7558; 0.5000 0.4957 0.0000", "O": "0.0061 0.4889 0.2922; 0.9939 0.4889 0.7078; 0.9908 0.0045 0.8016; 0.4947 0.0092 0.2958; 0.2504 0.2497 0.0421; 0.2585 0.2443 0.4493; 0.5053 0.0092 0.7042; 0.0092 0.0045 0.1984; 0.2567 0.7594 0.5465; 0.2508 0.7507 0.9608; 0.5069 0.4927 0.8016; 0.7415 0.2443 0.5507; 0.7492 0.7507 0.0392; 0.7433 0.7594 0.4535; 0.7496 0.2497 0.9579; 0.4931 0.4927 0.1984"}}, "run_times": ["a search with the learned potential PET-MAD (24 atoms): 63 s on 16 vCPUs (Intel Xeon).", "PBEsol relaxation in VASP, 2 runs (24 atoms): 193 to 431 s each on 16 vCPUs (AMD EPYC).", "PBEsol forces on displaced atoms in VASP, 3 runs (24 atoms): 1,265 to 1,685 s each on 16 vCPUs (AMD EPYC).", "r²SCAN+rVV10 relaxation in VASP (24 atoms): 1,007 s on 16 vCPUs (AMD EPYC).", "PBEsol permittivity and Born charges by perturbation theory in VASP, 2 runs (24 atoms): 725 to 1,078 s each on 16 vCPUs (AMD EPYC).", "r²SCAN+rVV10 forces on displaced atoms in VASP, 3 runs (24 atoms): 942 to 1,212 s each on 16 vCPUs (AMD EPYC).", "r²SCAN+rVV10 relaxation under constant forces in VASP, 2 runs (24 atoms): 693 to 740 s each on 16 vCPUs (AMD EPYC).", "r²SCAN+rVV10 levels on a fine mesh in VASP (24 atoms): 505 s on 16 vCPUs (AMD EPYC).", "PBEsol relaxation under constant forces in VASP, 2 runs (24 atoms): 199 to 243 s each on 16 vCPUs (AMD EPYC).", "PBEsol levels on a fine mesh in VASP, 2 runs (24 atoms): 218 to 314 s each on 16 vCPUs (AMD EPYC).", "LDA relaxation in VASP (24 atoms): 291 s on 16 vCPUs (AMD EPYC).", "LDA forces on displaced atoms in VASP (24 atoms): 1,207 s on 16 vCPUs (AMD EPYC).", "LDA permittivity and Born charges by perturbation theory in VASP (24 atoms): 672 s on 16 vCPUs (AMD EPYC).", "LDA relaxation under constant forces in VASP, 2 runs (24 atoms): 108 to 195 s each on 16 vCPUs (AMD EPYC).", "LDA levels on a fine mesh in VASP (24 atoms): 221 s on 16 vCPUs (AMD EPYC).", "HSE06 single point in VASP (24 atoms): 984 s on 32 vCPUs (Intel Xeon).", "dielectric-dependent hybrid single point in VASP (24 atoms): 772 s on 32 vCPUs (AMD EPYC)."]}